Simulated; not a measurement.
{"formula": "Ti5VAu2", "space_group": "P-4m2", "property": "a calculation that gave no result", "of": {"calculation": "the spins' linear response", "settings": {"transition": "Néel", "functional": "r2SCAN"}}, "method": {"name": "the spins' linear response, for the crystal as relaxed in r²SCAN", "program": "dft"}, "notes": ["The remaining notes are on the crystal's structure and ground state.", "r²SCAN can give a metal moments that are too large, or that the real one lacks, and can choose the wrong order."], "structure": {"cell": {"a": 5.044, "c": 5.088}, "sites": [["Ti", "1a", 0, 0, 0], ["Ti", "4k", 0.2473, 0.5, 0.258], ["V", "1d", 0, 0, 0.5], ["Au", "2g", 0, 0.5, 0.7579]], "relaxed_in": "r²SCAN", "starting_structure": "a calculated one from the Open Quantum Materials Database"}, "ground_state": {"method": "r²SCAN", "program": "dft", "energy_above_hull_meV_per_atom": 0, "magnetic_order": "antiferromagnetic"}, "notes_on_the_results": {"notes": ["The calculation in r²SCAN gave no ordering temperature. The response couldn't be completed, as happens where a moment dies on the finer mesh or the state is unstable, so there are no values."]}, "run_times": {"this_calculation": ["r²SCAN single point (16 atoms, 54 k-points, spin-polarised, light settings): 26 s on 4 vCPUs (AMD EPYC).", "r²SCAN single point with exchange couplings, stopped by an error (16 atoms, 432 k-points, spin-polarised): 49 min on 16 vCPUs (AMD EPYC).", "Together these used 13 vCPU-hours."]}}